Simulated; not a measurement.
{"formula": "Sc8Ge3SiTe4", "space_group": "R-3m", "property": "relaxed structure and formation energy", "method": {"name": "r²SCAN", "program": "dft", "known_error": "On compounds other than oxides and halides in our tests, it missed measured formation enthalpies by 0.06 eV per atom and volumes by 1.6% on average. Its competing phases and elements may have used any of our builds. Put on one zero, their energies agreed within 0.13 meV per atom in nine of ten, but about one magnetic run in fifty ended in another state."}, "notes": ["A learned potential took the relaxation's first steps, and DFT finished it. No distortion of lower symmetry was looked for, except any that an order of spins or orbitals brings, so the crystal may be unstable against one.", "The values with spin–orbit coupling rest on a further run, with no atom moved. All the others leave it out.", "The hull is built from a list of measured and predicted phases of these elements, in the same method. Most of those were relaxed by a learned potential and then loosely by DFT, which in a few left the potential's cell as it was.", "In our tests the cohesive energies of 22 transition metals missed by 0.4 eV per atom on average, and a compound carries its elements' errors in proportion.", "The states at the Fermi level are averaged over about 0.1 eV.", "A label such as Sc1 counts that element's sites, in the structure's order.", "Our list of phases has no other structure of this formula, so none was compared."], "structure": {"cell": {"a": 8.013, "c": 20.133}, "sites": [["Sc", "6c", 0, 0, 0.239], ["Sc", "18h", 0.1663, 0.8337, 0.5722], ["Ge", "9d", 0.5, 0, 0.5], ["Si", "3b", 0, 0, 0.5], ["Te", "3a", 0, 0, 0], ["Te", "9e", 0.5, 0, 0]], "relaxed_in": "r²SCAN", "before_relaxation": {"source": "a calculated one from the Alexandria database", "space_group": "R-3m", "cell": {"a": 8.013, "c": 20.157}, "sites": [["Sc", "6c", 0, 0, 0.2393], ["Sc", "18h", 0.1659, 0.8341, 0.5725], ["Ge", "9d", 0.5, 0, 0.5], ["Si", "3b", 0, 0, 0.5], ["Te", "3a", 0, 0, 0], ["Te", "9e", 0.5, 0, 0]]}}, "values": {"formation_energy_eV_per_atom": -1.156, "energy_above_hull_meV_per_atom": 29, "cohesive_energy_eV_per_atom": 4.76, "band_gap_eV": 0.0, "states_at_fermi_level_per_eV_per_atom": 0.13, "unenhanced_sommerfeld_coefficient_mJ_per_K2_per_mol_of_atoms": 0.31, "density_g_per_cm3": 4.97, "volume_Å3_per_atom": 23.32, "magnetic_order": "none", "formation_energy_with_spin_orbit_eV_per_atom": -1.152, "band_gap_with_spin_orbit_eV": 0.0, "states_at_fermi_level_with_spin_orbit_per_eV_per_atom": 0.14, "dimensions_of_bonding": 3, "is_polar": false, "nearest_neighbours_Å": {"Sc–Ge": 2.73, "Sc–Si": 2.73, "Sc–Te": 2.99}, "neighbours": {"Sc1": "3 Ge at 2.73 Å and 3 Te at 2.99 Å", "Sc2": "1 Si at 2.73 Å, 2 Ge at 2.73 Å and 3 Te (2 at 2.99 and 1 at 3.00 Å)", "Ge": "6 Sc at 2.73 Å [octahedron, angles 85 to 95°]", "Si": "6 Sc at 2.73 Å [octahedron, angles 86 to 94°]", "Te1": "6 Sc at 3.00 Å [TeSc₆ octahedron, angles 84 to 96°]", "Te2": "6 Sc at 2.99 Å [TeSc₆ octahedron, angles 84 to 96°]"}, "shortest_distances_of_other_pairs_Å": {"Sc–Sc": 3.71}, "lowest_mixture_of_other_formulas": [{"formula": "Sc2GeTe", "space_group": "P6_3/mmc", "share_of_atoms": 0.5, "formation_energy_eV_per_atom": -1.204, "structure_is_by_analogy": true}, {"formula": "Sc3GeTe2", "space_group": "Fddd", "share_of_atoms": 0.375, "formation_energy_eV_per_atom": -1.263, "structure_is_from": "Alexandria"}, {"formula": "ScSi", "space_group": "Cmcm", "share_of_atoms": 0.125, "formation_energy_eV_per_atom": -0.87, "structure_is_from": "the Materials Project"}], "energy_above_that_mixture_meV_per_atom": 29}, "notes_on_the_results": {"notes": ["Through its 3 Te, each Sc shares edges with 3 Sc, and corners with 9 Sc (Sc–Te–Sc 84 to 180°). That count leaves out Ge and Si.", "The formation energy is relative to hcp Sc (ferromagnetic in r²SCAN, unlike the real metal; the moments lower that metal by about 40 meV per Sc atom), diamond Ge, diamond Si and trigonal Te.", "No lower state came from starting with parallel spins.", "It has no gap, as the valence and conduction bands overlap, by at least 0.28 eV.", "With spin–orbit coupling it has no gap, as the valence and conduction bands overlap by at least 0.27 eV. Without it there is none, as they overlap by at least 0.28 eV. The two overlaps come from different k-points, so a change in them needn't all be the coupling's."]}, "run_times": {"relaxation_and_ground_state": ["The learned potential PET-MAD, first guess at the structure, which DFT may not use (16 atoms): 14 s on 4 vCPUs (AMD EPYC).", "r²SCAN single point, 3 runs (16 atoms): from 15 s (108 k-points, light settings) to 22 s (128 k-points) on 4 vCPUs (AMD EPYC), summing to 54 s.", "r²SCAN single point, 3 runs (16 atoms): from 8 s (108 k-points, spin-polarised, light settings) to 22 s (700 k-points) on 16 vCPUs (AMD EPYC), summing to 39 s.", "r²SCAN relaxation (16 atoms, 4×4×4 k-mesh, 4 steps): 8 s on 16 vCPUs (Intel Xeon).", "r²SCAN single point with band energies, 4 runs (16 atoms, 5×5×5 k-mesh): from 9 s (bands at 40 k-points) to 24 s (bands at 249 k-points) on 16 vCPUs (AMD EPYC), summing to 60 s.", "r²SCAN single point with density of states (16 atoms, 4×4×4 k-mesh, 8×8×8 k-mesh for the density of states): 16 s on 16 vCPUs (Intel Xeon).", "r²SCAN+SOC single point with density of states (16 atoms, 4×4×4 k-mesh, 8×8×8 k-mesh for the density of states): 3.7 min on 16 vCPUs (AMD EPYC).", "r²SCAN+SOC single point with band energies (16 atoms, 4×4×4 k-mesh, bands at 11 k-points): 18 s on 16 vCPUs (AMD EPYC).", "Together these used 1.7 vCPU-hours."]}}